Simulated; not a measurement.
{"material": "amorphous SiO₂/largely crystalline HfO₂ with an oxide layer of 75% Sr and 25% Ga", "family": "dipole layers between amorphous silica and largely crystalline hafnia", "design": {"dopant": "Sr", "codopant": "Ga", "share": 25}, "added_cations_1e14_per_cm2": {"Ga": 1.81, "Sr": 5.44}, "method": "Learned potentials made this structure. NEP89 quenched the two films, and PET-MAD relaxed them, and then, with every mass set to 25 u, melted the middle of the stack at 5000 K, held it at 3200 K for 4.5 ps, cooled it to 1400 K in 9 ps and then to 100 K, and relaxed it. r²SCAN at 500 eV (PAW, Γ point, dipole correction) then relaxed it for up to 12 steps, towards 0.12 eV/Å. Atoms tagged 0 stayed where the potentials put them, and those tagged 2 moved as one body. The undoped stacks' and crystalline oxides' values were calculated beforehand in the DFT code, with the same PAW files. A threshold shift is the vacuum step of a blank, which is the same stack with a layer of HfO₂, less this stack's.", "check_against_measurements": "This method missed its check: for six elements, differences between mean shifts were 0.32 V off, where 0.25 was allowed and predicting no change gives 0.44. That supports a large change's direction, and not its size. The other quantities are unchecked. No measured shift was compared for Ga. Measured with Sr alone, in other stacks: the most negative of five caps of unknown dose (Kirsch et al., Applied Physics Letters, 2008), whose shifts were 0.25 to 0.6 V in size (Sivasubramani et al., VLSI Symposium 2007).", "limits": "There is no silicon channel, gate metal or fixed charge, and the layer was put at the interface by hand. The potentials have no explicit long-range electrostatics. PET-MAD's energies favour large dipoles more than r²SCAN's do, so it probably exaggerates differences between layers. The slab's free faces can set its gap. The melt's height is fixed by an assumed volume for each oxide, which the added thickness mostly repeats.", "note": "This is one small glass. Its step scatters from glass to glass by 0.6 to 1.2 V, depending on the layer, so only the mean of many is a prediction. A state's shares are as the DFT code divides it among the atoms, and another division would give other shares.", "zero_of_the_shifts": "The blank only adds HfO₂ to HfO₂, which should shift nothing, yet its vacuum step lies 0.26 ± 0.05 V from that of the stack with no layer, for an unknown cause. So the zero of these shifts is unsure by about that much, and those from the blank were mostly more negative than the measured ones.", "threshold_shift_of_all_cells_V": {"mean": -0.777, "standard_error": 0.074, "cells": 128, "mean_from_the_stack_with_no_layer": -0.512}, "r2SCAN": {"vacuum_step_hafnia_less_silica_eV": -0.835, "slab_gap_eV": 4.231, "highest_filled_state_shares": {"O": 0.95, "Si": 0.02, "Hf": 0.02, "Ga": 0.0, "Sr": 0.01}, "lowest_empty_state_shares": {"O": 0.48, "Si": 0.02, "Hf": 0.43, "Ga": 0.03, "Sr": 0.04}, "threshold_shift_V": -0.268, "largest_force_left_eV_per_angstrom": 0.255, "dopants": {"Ga": {"effective_coordination_number": 4.33, "oxygen_bond_angstrom": 1.895, "share_of_its_oxygens_on_Si": 0.0, "share_of_its_oxygens_on_Hf": 0.89}, "Sr": {"effective_coordination_number": 5.7, "oxygen_bond_angstrom": 2.576, "share_of_its_oxygens_on_Si": 0.67, "share_of_its_oxygens_on_Hf": 0.59}}, "Si_O_Si_bridges": 41, "oxygens_on_one_Si": 14, "O_O_bonds": 0}, "structure_from_the_learned_potentials": {"cell_angstrom": [10.5, 10.5, 29.0], "elements": "O Si O Si O O Si Si O Si O Si O O O O Si O O O O Si Si O O O Si O O O O O Si O O O O Si O O O O Si O O Si Si Si O O O Si O O Si O O O O O O Si Si O O O O O Si Si Si Si O O O O O Hf O Hf O Hf O O O O Hf O O O Hf O O O Hf Hf O O O O O Hf O O O Hf O O O O O Hf Hf Hf Hf Hf Hf O O Hf O O O O Hf Hf O Hf O O Hf O Hf O O O O Hf Hf Hf O O O O O O Ga Sr O Sr O O O O O O Sr Sr Ga Sr Sr", "tags": "11000111100000111010100001100110101010001001010000001100100111111111110012121112111122121221121111122122122212211212212221221212222211112212121111111111111111111", "positions_angstrom": [[1.63, 9.094, 10.896], [8.514, 3.543, 15.162], [5.775, 4.204, 5.582], [0.482, 7.724, 6.226], [7.397, 4.171, 7.592], [2.995, 3.357, 9.9], [6.517, 1.233, 10.55], [4.723, 8.096, 11.966], [9.885, 3.984, 14.383], [7.151, 4.893, 6.145], [1.87, 5.605, 8.461], [2.647, 4.184, 8.471], [4.549, 8.046, 6.483], [10.038, 4.964, 7.457], [6.836, 2.526, 9.628], [7.358, 5.327, 10.236], [6.381, 6.569, 9.876], [0.224, 9.252, 5.681], [7.496, 7.777, 9.871], [6.677, 8.81, 7.596], [7.773, 1.402, 11.644], [1.114, 0.074, 6.134], [10.056, 5.0, 5.826], [2.691, 8.866, 8.386], [0.391, 0.531, 7.502], [1.56, 4.006, 13.25], [3.381, 1.91, 10.632], [0.072, 7.45, 7.801], [1.223, 1.496, 5.352], [10.134, 5.9, 9.938], [10.39, 1.969, 12.203], [8.544, 4.627, 5.321], [2.811, 9.491, 9.921], [0.797, 4.043, 5.345], [1.162, 1.576, 14.36], [3.434, 2.932, 5.637], [6.786, 10.33, 9.765], [5.918, 7.465, 7.114], [4.088, 4.281, 7.736], [10.306, 6.548, 5.343], [8.629, 4.492, 16.476], [8.363, 1.619, 7.687], [0.286, 5.98, 8.482], [9.149, 3.603, 10.714], [2.669, 10.062, 6.187], [0.828, 4.664, 14.611], [9.507, 0.617, 8.309], [7.537, 9.067, 8.942], [5.611, 6.534, 8.407], [2.092, 7.518, 6.174], [8.942, 9.605, 8.414], [4.738, 3.371, 6.539], [7.115, 3.845, 14.467], [9.742, 1.19, 9.813], [7.131, 2.637, 8.077], [1.788, 3.089, 7.599], [9.066, 5.923, 12.211], [5.706, 2.26, 7.31], [6.842, 6.506, 6.177], [5.907, 8.737, 12.848], [4.975, 1.574, 11.042], [9.231, 2.039, 11.093], [6.834, 7.201, 16.199], [5.384, 6.74, 11.159], [2.538, 1.87, 12.069], [4.214, 9.034, 10.694], [3.467, 7.681, 12.923], [2.935, 0.642, 9.735], [1.24, 2.42, 12.973], [8.9, 5.193, 10.822], [1.808, 2.898, 5.961], [3.081, 8.616, 6.821], [9.166, 2.637, 19.854], [2.02, 9.008, 23.675], [2.021, 2.745, 19.529], [5.52, 9.006, 23.671], [2.084, 5.456, 19.99], [0.281, 6.693, 19.552], [1.937, 0.261, 16.415], [3.771, 2.609, 23.237], [3.944, 0.245, 17.975], [3.822, 1.661, 19.533], [0.536, 8.819, 13.837], [7.338, 0.04, 18.18], [3.773, 4.078, 21.846], [7.272, 4.077, 21.855], [9.17, 3.971, 18.291], [2.029, 6.565, 23.619], [3.787, 8.214, 17.913], [0.27, 4.081, 21.858], [7.269, 2.604, 23.241], [3.57, 2.721, 17.385], [5.486, 0.192, 20.014], [9.019, 6.564, 23.626], [3.746, 6.714, 19.448], [0.314, 1.48, 19.553], [1.817, 7.945, 19.504], [5.508, 5.539, 19.96], [7.413, 3.0, 18.111], [2.024, 3.757, 23.667], [7.274, 1.352, 21.655], [5.515, 9.471, 18.284], [3.778, 6.606, 21.66], [0.262, 1.355, 21.66], [1.752, 4.334, 15.912], [5.523, 5.196, 22.143], [0.268, 9.327, 21.861], [7.273, 6.605, 21.664], [0.077, 10.49, 18.089], [3.769, 9.326, 21.854], [9.018, 3.756, 23.675], [10.227, 8.03, 15.356], [2.06, 4.128, 17.955], [3.771, 7.858, 23.247], [2.086, 9.439, 18.071], [0.27, 7.86, 23.254], [9.02, 5.197, 22.15], [2.037, 0.163, 19.894], [5.521, 1.313, 23.607], [7.27, 7.857, 23.251], [3.769, 1.352, 21.655], [9.057, 0.17, 20.1], [7.272, 9.324, 21.856], [5.522, 6.562, 23.62], [10.486, 1.014, 16.059], [0.268, 2.609, 23.245], [6.316, 8.719, 16.54], [5.521, 10.44, 22.138], [0.272, 6.607, 21.669], [9.018, 9.008, 23.679], [2.018, 10.444, 22.144], [5.518, 3.754, 23.667], [7.174, 6.645, 19.58], [5.702, 8.027, 19.604], [3.554, 5.496, 17.835], [8.905, 5.417, 19.913], [2.018, 1.317, 23.611], [9.018, 10.444, 22.144], [7.216, 1.657, 19.561], [2.023, 5.197, 22.145], [0.166, 2.584, 17.649], [9.016, 1.314, 23.618], [0.329, 5.31, 18.118], [5.438, 2.687, 19.651], [4.513, 0.638, 14.951], [7.068, 6.395, 17.616], [3.527, 1.221, 16.291], [2.566, 10.073, 13.387], [8.775, 1.947, 15.474], [6.765, 10.342, 14.54], [9.44, 9.834, 15.9], [8.188, 7.331, 15.278], [0.794, 6.278, 14.528], [5.655, 6.366, 15.462], [9.07, 7.899, 19.076], [1.145, 8.109, 16.795], [5.734, 4.207, 16.931], [3.171, 6.836, 15.654], [8.952, 9.653, 18.549], [6.945, 6.026, 13.336], [0.93, 7.142, 12.104]]}, "structure_after_r2SCAN": {"cell_angstrom": [10.5, 10.5, 29.0], "elements": "O Si O Si O O Si Si O Si O Si O O O O Si O O O O Si Si O O O Si O O O O O Si O O O O Si O O O O Si O O Si Si Si O O O Si O O Si O O O O O O Si Si O O O O O Si Si Si Si O O O O O Hf O Hf O Hf O O O O Hf O O O Hf O O O Hf Hf O O O O O Hf O O O Hf O O O O O Hf Hf Hf Hf Hf Hf O O Hf O O O O Hf Hf O Hf O O Hf O Hf O O O O Hf Hf Hf O O O O O O Ga Sr O Sr O O O O O O Sr Sr Ga Sr Sr", "tags": "11000111100000111010100001100110101010001001010000001100100111111111110012121112111122121221121111122122122212211212212221221212222211112212121111111111111111111", "positions_angstrom": [[1.586, 9.196, 10.865], [8.437, 3.218, 14.716], [5.775, 4.204, 5.582], [0.482, 7.724, 6.226], [7.397, 4.171, 7.592], [3.012, 3.352, 9.884], [6.536, 1.229, 10.539], [4.637, 8.0, 11.912], [9.829, 3.77, 14.03], [7.151, 4.893, 6.145], [1.87, 5.605, 8.461], [2.647, 4.184, 8.471], [4.549, 8.046, 6.483], [10.038, 4.964, 7.457], [6.856, 2.533, 9.629], [7.358, 5.3, 10.206], [6.378, 6.549, 9.857], [0.224, 9.252, 5.681], [7.482, 7.768, 9.865], [6.677, 8.81, 7.596], [7.795, 1.357, 11.617], [1.114, 0.074, 6.134], [10.056, 5.0, 5.826], [2.691, 8.866, 8.386], [0.391, 0.531, 7.502], [1.523, 3.968, 12.993], [3.415, 1.89, 10.578], [0.072, 7.45, 7.801], [1.223, 1.496, 5.352], [10.123, 5.88, 9.925], [10.432, 1.812, 12.154], [8.544, 4.627, 5.321], [2.801, 9.512, 9.893], [0.797, 4.043, 5.345], [1.268, 1.552, 14.286], [3.434, 2.932, 5.637], [6.783, 10.325, 9.749], [5.918, 7.465, 7.114], [4.088, 4.281, 7.736], [10.306, 6.548, 5.343], [8.448, 4.198, 16.008], [8.363, 1.619, 7.687], [0.286, 5.98, 8.482], [9.176, 3.574, 10.757], [2.669, 10.062, 6.187], [0.695, 4.573, 14.317], [9.507, 0.617, 8.309], [7.537, 9.067, 8.942], [5.611, 6.534, 8.407], [2.092, 7.518, 6.174], [8.942, 9.605, 8.414], [4.738, 3.371, 6.539], [7.082, 3.439, 13.919], [9.753, 1.19, 9.793], [7.131, 2.637, 8.077], [1.788, 3.089, 7.599], [9.014, 5.938, 12.164], [5.706, 2.26, 7.31], [6.842, 6.506, 6.177], [5.805, 8.617, 12.8], [4.998, 1.568, 11.007], [9.246, 1.995, 11.095], [6.628, 6.876, 15.854], [5.321, 6.663, 11.088], [2.571, 1.794, 11.992], [4.163, 8.983, 10.666], [3.337, 7.555, 12.797], [2.994, 0.643, 9.644], [1.279, 2.354, 12.868], [8.898, 5.158, 10.803], [1.808, 2.898, 5.961], [3.081, 8.616, 6.821], [8.979, 2.467, 19.428], [1.832, 8.791, 23.209], [1.81, 2.537, 19.146], [5.333, 8.789, 23.205], [1.915, 5.232, 19.482], [0.103, 6.586, 18.956], [1.778, -0.267, 15.935], [3.583, 2.392, 22.771], [3.662, 0.012, 17.61], [3.621, 1.468, 19.107], [0.273, 8.818, 13.882], [7.034, -0.152, 17.667], [3.586, 3.861, 21.38], [7.085, 3.86, 21.389], [8.961, 3.767, 17.857], [1.841, 6.348, 23.154], [3.54, 7.974, 17.461], [0.082, 3.864, 21.393], [7.082, 2.387, 22.776], [3.285, 2.465, 16.992], [5.289, -0.007, 19.566], [8.832, 6.347, 23.161], [3.606, 6.488, 19.026], [0.115, 1.311, 19.142], [1.74, 7.739, 19.287], [5.351, 5.342, 19.535], [7.293, 2.654, 17.592], [1.836, 3.54, 23.201], [7.087, 1.135, 21.19], [5.265, 9.265, 17.844], [3.591, 6.389, 21.195], [0.075, 1.138, 21.195], [1.656, 4.29, 15.581], [5.335, 4.978, 21.677], [0.08, 9.11, 21.395], [7.086, 6.388, 21.198], [0.008, 10.324, 17.727], [3.581, 9.109, 21.388], [8.831, 3.538, 23.209], [9.936, 7.759, 15.235], [1.9, 3.961, 17.605], [3.584, 7.64, 22.782], [1.865, 9.189, 17.837], [0.082, 7.643, 22.789], [8.833, 4.979, 21.685], [1.853, -0.042, 19.516], [5.334, 1.095, 23.141], [7.083, 7.64, 22.785], [3.582, 1.134, 21.189], [8.811, -0.042, 19.56], [7.085, 9.107, 21.391], [5.334, 6.345, 23.155], [10.387, 0.728, 15.767], [0.081, 2.391, 22.779], [6.089, 8.375, 16.186], [5.334, 10.223, 21.672], [0.085, 6.39, 21.203], [8.831, 8.791, 23.213], [1.831, 10.227, 21.678], [5.33, 3.537, 23.202], [7.034, 6.503, 19.154], [5.499, 7.828, 19.144], [3.459, 5.255, 17.425], [8.733, 5.245, 19.444], [1.831, 1.099, 23.146], [8.831, 10.227, 21.679], [7.029, 1.396, 19.09], [1.836, 4.98, 21.679], [-0.014, 2.331, 17.179], [8.829, 1.096, 23.152], [0.127, 5.05, 17.689], [5.25, 2.485, 19.083], [4.398, 0.423, 14.718], [6.878, 6.026, 17.232], [3.232, 0.959, 15.928], [2.474, 9.952, 13.262], [8.759, 1.616, 14.995], [6.695, 10.222, 14.413], [9.083, 9.53, 15.916], [8.008, 7.034, 14.982], [0.573, 6.192, 14.288], [5.494, 6.013, 15.08], [8.798, 7.737, 18.619], [0.574, 7.695, 16.96], [5.494, 3.883, 16.675], [3.118, 6.621, 15.288], [8.729, 9.472, 17.908], [6.792, 5.664, 13.064], [0.718, 7.254, 11.988]]}, "run_times": ["melt and quench of 2 cells with the learned potential PET-MAD, 64 runs (161 atoms): 2,079 to 7,228 s each on 4 vCPUs (AMD EPYC, Intel Xeon).", "r²SCAN relaxation, 128 runs (161 atoms): 100 to 903 s each on 16 vCPUs (AMD EPYC, Intel Xeon).", "HSE06 single point, 4 runs (161 atoms): 386 to 603 s each on 16 vCPUs (AMD EPYC)."]}